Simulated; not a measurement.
{"formula": "Sr3B6O11F2", "space_group": "P2_1", "property": "point defect", "of": {"defect": "O vacancy", "site": ["O", "2a", 0.3075, 0.0237, 0.692]}, "method": {"name": "HSE06 supercell at one k-point, with the atoms held where r²SCAN left them after a search in PBEsol, and corrected for its size", "program": "VASP 6.6.1, with our DFT code for the band gap and the permittivities, and pydefect 0.10.1 for the correction", "known_error": "Seven anion vacancies' levels were 0.5 eV from measured ones on average."}, "notes": ["The remaining notes are on the crystal's structure and ground state.", "The gap in r²SCAN is typically 20 to 30% too narrow, by our tests."], "caution": "Some of these results are doubtful; see the notes after them.", "values": {"host_band_gap_eV": 7.24, "stable_charges": [2, 0], "further_charges_may_be_stable": true, "transition_levels": [{"charges": "+2/0", "above_valence_band_eV": 3.61, "below_conduction_band_eV": 3.63}]}, "structure": {"cell": {"a": 6.386, "b": 8.251, "c": 9.391, "beta": 101.55}, "sites": [["Sr", "2a", 0.0192, 0, 0.2369], ["Sr", "2a", 0.4354, 0.6391, 0.4683], ["Sr", "2a", 0.4536, 0.1555, 0.9474], ["B", "2a", 0.0094, 0.3154, 0.4439], ["B", "2a", 0.0698, 0.6382, 0.1436], ["B", "2a", 0.1044, 0.8607, 0.9369], ["B", "2a", 0.1078, 0.0988, 0.6272], ["B", "2a", 0.27, 0.3782, 0.2101], ["B", "2a", 0.3289, 0.8543, 0.7334], ["O", "2a", 0.0135, 0.1935, 0.7277], ["O", "2a", 0.0518, 0.4772, 0.4487], ["O", "2a", 0.0779, 0.0367, 0.9571], ["O", "2a", 0.0881, 0.292, 0.1628], ["O", "2a", 0.136, 0.7843, 0.079], ["O", "2a", 0.1622, 0.2111, 0.5148], ["O", "2a", 0.1809, 0.7518, 0.6281], ["O", "2a", 0.2726, 0.5435, 0.2003], ["O", "2a", 0.2959, 0.8265, 0.8785], ["O", "2a", 0.3075, 0.0237, 0.692], ["O", "2a", 0.4518, 0.295, 0.2727], ["F", "2a", 0.3357, 0.4404, 0.9021], ["F", "2a", 0.3722, 0.9209, 0.3884]], "relaxed_in": "r²SCAN", "starting_structure": "a measured one from the Crystallography Open Database"}, "ground_state": {"method": "r²SCAN", "program": "our DFT code", "energy_above_hull_meV_per_atom": 0, "magnetic_order": "none"}, "notes_on_the_results": {"notes": ["Charges from +2 to 0 were calculated, in a supercell of 88 atoms whose images lie 10.2 Å apart. There, at one mean-value k-point, away from Γ, VASP relaxed nine defect structures with PBEsol, and then, with r²SCAN, the best at each charge that the defect held. A relaxation stops, often at its first step in the second functional, once it is predicted to gain under 4 meV more in the first or 8 meV in the second, and that gain is counted. One that runs out of steps may have up to 50 meV left. The size correction (after Kumagai and Oba) uses a static permittivity of 7.3 to 8.6 by axis. Of three sites it is on the one that is lowest at a charge of +2, by 0.06 and 0.88 eV in PBEsol. Its other charges were started only there, and on another site its levels may differ. Of the eleven sites that O has, only three were calculated.", "VASP then ran HSE06 on three of the defect's structures and on the perfect cell, with the atoms held. Those are the states that were stable in r²SCAN or might become so, and the hybrid hasn't tested any other charge. The valence-band top is the perfect cell's highest level, moved by r²SCAN's step from its k-point to the true top, and the gap of 7.2 eV is HSE06's by our DFT code.", "As the Fermi level rises through the gap, the defect's charge goes from +2 to 0. (+2/0) lies 3.61 eV above the valence-band top and 3.63 eV below the conduction-band bottom. It takes more than one electron at once (negative U), and there the charge +1 lies 0.43 eV higher. No negative state was found to be stable in the gap.", "Counting from the valence-band top, the study from r²SCAN's energies, in the same gap, has (+2/0) at 3.58 eV.", "At a charge of +2, its 2 nearest B (at first 1.44 Å away) move about 0.4 Å outwards. At a charge of 0, its 2 nearest B (at first 1.44 Å away) move about 0.25 Å inwards.", "No run was made at a negative charge, since the search stops where PBEsol shows no level of the defect's own for more electrons, so such a state isn't ruled out.", "The study in r²SCAN has these doubts, which the hybrid hasn't tested. With the Fermi level at the conduction-band bottom, F on O's site and a distant vacancy of F together cost 1.1 eV less, so there this vacancy may turn into such a pair.", "HSE06 often makes so wide a gap too narrow, by a few tenths of an eV or, in the widest, by over 2 eV, so levels may lie further from one edge or both than is given, and one just inside the true gap may be missed."]}, "run_times": {"this_property": ["Our DFT code, r²SCAN single point (44 atoms, 24 k-points): 37 s on 4 vCPUs (Intel Xeon 6975P-C).", "Our DFT code, HSE06 single point (44 atoms, 12 k-points): 64 s on 16 vCPUs (AMD EPYC).", "Our DFT code, r²SCAN single point with band energies (44 atoms, 36 k-points, bands at 4 k-points): 10 s on 16 vCPUs (AMD EPYC).", "Our DFT code, r²SCAN DFPT Γ-point phonons, permittivity and Born charges with their ground state (44 atoms, 24 k-points, further k-points of its own for the field's response): 3.6 min on 16 vCPUs (AMD EPYC).", "pydefect, finite-size charge corrections, 10 runs: 1 to 3 s each on 4 vCPUs, summing to 19 s.", "Its runs, timed or not, include those on the perfect crystal, and the semilocal search for the defect's structures."]}}